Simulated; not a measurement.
{"material": "amorphous Y₀.₇Ge₀.₃O₁.₆₅ on GaN", "family": "amorphous insulators on GaN and silicon carbide", "design": {"channel": "GaN", "host": "Y", "guest": "Ge", "share": 0.3, "nitrogen": 0}, "what": "one cell of amorphous Y₀.₇Ge₀.₃O₁.₆₅", "formula": "Y28Ge12O66", "method": "Quenched from the melt with the learned potential PET-MAD, which also gave the vibrations, and relaxed with its cell in r²SCAN (our DFT code). The gap with vibrations is from one snapshot, so its difference from the gap at rest is noisy. A gap is at Γ. It passes over one filled level for every 20 anions, and up to as many empty ones that are spread over fewer than ten atoms. The optical permittivity is from r²SCAN in VASP.", "check_against_measurements": {"summary": "Barriers for holes were compared with 18 photoemission values from three groups, mostly of simple oxides on GaN. A change of insulator within one group's values was 0.63 eV off, against 1.03 eV for predicting no change, but among the metal oxides alone it was hardly better than predicting no change. Barriers for electrons failed the same check (1.6 eV off, no better than no change), and oxynitrides, the interface's own dipole and the other properties are unchecked.", "properties": {"barrier for holes": {"bar": "missed, with an error in a change of 0.63 eV, where 0.5 was allowed and predicting no change gives 1.03", "least_change_taken_as_resolved": "0.65 eV"}}, "failed": {"barrier for electrons": "an error in a change of 1.63 eV, against a bar of 0.50 and 1.60 for predicting no change"}}, "known_limit": "Against 12 measured cases on GaN and SiC, ten of this method's conduction edges were within about 0.8 eV, as often high as low. MgO's was about 3 eV too low, and that of an oxide of Al and Ti 1.5 eV too high. So a change in the barrier for electrons between insulators was no better than predicting none.", "caveats": ["By our own rule, a cell is partly crystallised if its cations' strongest Bragg peak is over half a perfect crystal's. Glassy ones have 0.15 to 0.4 of it, and some lie between.", "The hybrid's gaps of these glasses can miss those of real films by about 2 eV either way. Silica's is 9.9 eV against a measured 8.9 (Afanas'ev and Stesmans, 2000), and MgO's barriers on GaN are 2.3 eV for holes and 0.1 for electrons, against a measured 1.2 and 2.8 (Supardan and colleagues, 2019)."], "quench_ps": 13.8, "partly_crystallised": false, "density_g_cm3": 4.448, "optical_permittivity_zz": 3.271, "gap_ev": {"r2scan": 3.751, "hse06": 4.793, "dielectric_dependent_pbe0": 6.054, "dielectric_dependent_pbe0_with_vibrations": 5.929}, "cations": {"Ge": {"anions_around": 4.083, "median_bond_angstrom": 1.755}, "Y": {"anions_around": 6.143, "median_bond_angstrom": 2.288}}, "largest_force_left_ev_angstrom": 0.052, "structure_from_learned_potential": {"lattice_angstrom": [[11.881, 0.0, 0.0], [0.0, 11.881, 0.0], [0.0, 0.0, 11.881]], "sites_fractional": [["O", 0.3497, 0.6788, 0.8772], ["O", 0.8173, 0.6904, 0.5269], ["O", 0.0142, 0.863, 0.0667], ["O", 0.93, 0.2372, 0.7517], ["O", 0.6452, 0.589, 0.2297], ["O", 0.0724, 0.5819, 0.0242], ["Y", 0.8355, 0.924, 0.0798], ["Y", 0.9669, 0.6868, 0.1297], ["Y", 0.3768, 0.4745, 0.3879], ["O", 0.7659, 0.9382, 0.4943], ["Y", 0.6991, 0.2415, 0.0475], ["O", 0.6948, 0.5017, 0.6906], ["O", 0.9662, 0.3389, 0.5327], ["Y", 0.8077, 0.6413, 0.7201], ["Y", 0.1306, 0.7053, 0.6303], ["O", 0.1431, 0.1058, 0.1962], ["Ge", 0.4036, 0.5976, 0.9841], ["Y", 0.81, 0.3167, 0.42], ["O", 0.712, 0.6927, 0.8631], ["O", 0.4721, 0.9214, 0.7061], ["Ge", 0.9873, 0.2201, 0.6166], ["Ge", 0.2751, 0.6583, 0.2276], ["Y", 0.6599, 0.9775, 0.3253], ["O", 0.107, 0.0513, 0.4193], ["O", 0.4182, 0.5286, 0.5705], ["O", 0.585, 0.1492, 0.1692], ["Y", 0.6562, 0.862, 0.8226], ["O", 0.0243, 0.0043, 0.7605], ["O", 0.1398, 0.7412, 0.2571], ["O", 0.0219, 0.385, 0.1999], ["Ge", 0.3015, 0.464, 0.6379], ["O", 0.752, 0.3501, 0.227], ["O", 0.3423, 0.3438, 0.7106], ["O", 0.5774, 0.9039, 0.1845], ["Y", 0.0724, 0.442, 0.3961], ["O", 0.2109, 0.8968, 0.9442], ["Ge", 0.5838, 0.1497, 0.8063], ["O", 0.7674, 0.0783, 0.9986], ["O", 0.3038, 0.5775, 0.0984], ["Ge", 0.0515, 0.7343, 0.3841], ["O", 0.6439, 0.7788, 0.3891], ["O", 0.0535, 0.843, 0.4876], ["O", 0.9362, 0.1745, 0.3284], ["Y", 0.7782, 0.6018, 0.366], ["Y", 0.5815, 0.4172, 0.5789], ["Ge", 0.6276, 0.4448, 0.2016], ["Ge", 0.0807, 0.1618, 0.3223], ["O", 0.69, 0.0476, 0.7631], ["O", 0.7234, 0.2864, 0.5968], ["O", 0.3321, 0.7885, 0.1698], ["Y", 0.172, 0.4361, 0.1], ["O", 0.0117, 0.7016, 0.7631], ["Y", 0.043, 0.859, 0.8648], ["Y", 0.34, 0.3165, 0.8981], ["O", 0.6381, 0.4285, 0.0561], ["O", 0.9007, 0.1069, 0.5644], ["O", 0.6758, 0.2568, 0.8514], ["O", 0.6726, 0.7895, 0.6567], ["O", 0.7961, 0.7509, 0.092], ["O", 0.9005, 0.5016, 0.8056], ["O", 0.3915, 0.6465, 0.3241], ["O", 0.4829, 0.1533, 0.9124], ["Y", 0.1954, 0.9069, 0.1191], ["Ge", 0.4551, 0.0236, 0.6064], ["O", 0.0949, 0.6206, 0.4653], ["O", 0.8973, 0.4723, 0.3676], ["O", 0.2155, 0.52, 0.2802], ["O", 0.2006, 0.5506, 0.702], ["Y", 0.5205, 0.7377, 0.2226], ["O", 0.925, 0.7232, 0.3129], ["Ge", 0.7157, 0.7992, 0.5189], ["Y", 0.9246, 0.9943, 0.4096], ["O", 0.1787, 0.3932, 0.9208], ["Y", 0.1367, 0.9969, 0.611], ["O", 0.2348, 0.4167, 0.5099], ["O", 0.2074, 0.8506, 0.7023], ["O", 0.2889, 0.2783, 0.0952], ["O", 0.539, 0.0233, 0.4849], ["Y", 0.8642, 0.0768, 0.8353], ["O", 0.1602, 0.2776, 0.3607], ["O", 0.1299, 0.186, 0.6161], ["Y", 0.5285, 0.2234, 0.33], ["O", 0.523, 0.1541, 0.6686], ["Y", 0.5059, 0.0182, 0.0608], ["O", 0.6706, 0.453, 0.4283], ["O", 0.5207, 0.658, 0.0522], ["O", 0.852, 0.9004, 0.8823], ["O", 0.8504, 0.5388, 0.1275], ["O", 0.4254, 0.4611, 0.9388], ["Y", 0.7952, 0.3651, 0.7582], ["Y", 0.2804, 0.2282, 0.5007], ["Y", 0.351, 0.8508, 0.836], ["Ge", 0.2859, 0.1608, 0.1815], ["O", 0.8662, 0.3148, 0.0276], ["Ge", 0.8855, 0.3977, 0.1457], ["O", 0.8261, 0.9661, 0.2608], ["O", 0.3162, 0.0589, 0.5782], ["O", 0.5125, 0.8967, 0.9277], ["O", 0.3518, 0.1667, 0.3132], ["O", 0.4464, 0.3131, 0.472], ["Y", 0.7012, 0.6115, 0.0219], ["Y", 0.0723, 0.5269, 0.8508], ["O", 0.3328, 0.04, 0.1109], ["Y", 0.7, 0.1064, 0.5712], ["O", 0.5028, 0.3944, 0.259], ["O", 0.6933, 0.1599, 0.3949]]}, "structure_after_r2scan": {"lattice_angstrom": [[11.432, 0.034, -0.029], [0.034, 12.097, 0.073], [-0.029, 0.073, 11.926]], "sites_fractional": [["O", 0.3238, 0.6792, 0.8843], ["O", 0.8251, 0.6922, 0.5276], ["O", 0.0061, 0.8523, 0.0699], ["O", 0.9295, 0.2334, 0.7561], ["O", 0.6482, 0.5826, 0.2265], ["O", 0.0816, 0.5825, 0.0312], ["Y", 0.8099, 0.9099, 0.086], ["Y", 0.9612, 0.6775, 0.1304], ["Y", 0.3833, 0.4773, 0.3884], ["O", 0.7779, 0.9415, 0.4867], ["Y", 0.6809, 0.2361, 0.0499], ["O", 0.6957, 0.4984, 0.6855], ["O", 0.9688, 0.3389, 0.5377], ["Y", 0.807, 0.6407, 0.716], ["Y", 0.1291, 0.7099, 0.6308], ["O", 0.1399, 0.1162, 0.192], ["Ge", 0.3973, 0.5988, 0.9825], ["Y", 0.8082, 0.3174, 0.4227], ["O", 0.7104, 0.6962, 0.8542], ["O", 0.4739, 0.9234, 0.7126], ["Ge", 0.9914, 0.2221, 0.6226], ["Ge", 0.2792, 0.658, 0.228], ["Y", 0.6588, 0.9835, 0.3244], ["O", 0.1188, 0.0822, 0.4223], ["O", 0.4202, 0.5304, 0.5655], ["O", 0.5794, 0.1419, 0.1794], ["Y", 0.6579, 0.8664, 0.8196], ["O", 0.0181, 0.0081, 0.7724], ["O", 0.1415, 0.7424, 0.2582], ["O", 0.0198, 0.3794, 0.1971], ["Ge", 0.3023, 0.466, 0.6366], ["O", 0.7473, 0.3486, 0.2255], ["O", 0.3652, 0.3586, 0.715], ["O", 0.6058, 0.9005, 0.1723], ["Y", 0.0733, 0.4503, 0.4014], ["O", 0.2059, 0.9006, 0.9449], ["Ge", 0.5868, 0.15, 0.8064], ["O", 0.7213, 0.0643, 0.0003], ["O", 0.3115, 0.5717, 0.1054], ["Ge", 0.0459, 0.7364, 0.381], ["O", 0.6474, 0.7817, 0.3882], ["O", 0.0509, 0.8531, 0.47], ["O", 0.9326, 0.188, 0.3262], ["Y", 0.7631, 0.5954, 0.381], ["Y", 0.5712, 0.4018, 0.5906], ["Ge", 0.6238, 0.4445, 0.1939], ["Ge", 0.0825, 0.1817, 0.3136], ["O", 0.6967, 0.0513, 0.7638], ["O", 0.7261, 0.2813, 0.6002], ["O", 0.337, 0.7842, 0.1625], ["Y", 0.1783, 0.432, 0.1063], ["O", 0.0059, 0.7052, 0.7635], ["Y", 0.0333, 0.858, 0.8696], ["Y", 0.3444, 0.3209, 0.8983], ["O", 0.6309, 0.4226, 0.05], ["O", 0.9157, 0.1053, 0.5652], ["O", 0.6798, 0.2564, 0.8516], ["O", 0.6848, 0.8029, 0.6528], ["O", 0.7837, 0.7358, 0.0888], ["O", 0.9002, 0.5045, 0.8161], ["O", 0.4034, 0.6465, 0.3195], ["O", 0.4847, 0.1554, 0.9147], ["Y", 0.1936, 0.9019, 0.119], ["Ge", 0.4561, 0.0225, 0.6102], ["O", 0.0941, 0.6282, 0.4682], ["O", 0.8913, 0.4732, 0.3716], ["O", 0.2143, 0.5252, 0.2845], ["O", 0.1993, 0.5535, 0.6994], ["Y", 0.5333, 0.7374, 0.2084], ["O", 0.917, 0.7088, 0.31], ["Ge", 0.7262, 0.806, 0.5143], ["Y", 0.9352, 0.0081, 0.4014], ["O", 0.1784, 0.396, 0.9251], ["Y", 0.1285, 0.0047, 0.619], ["O", 0.2321, 0.4127, 0.515], ["O", 0.2007, 0.855, 0.7022], ["O", 0.2988, 0.2734, 0.0916], ["O", 0.5461, 0.0184, 0.4928], ["Y", 0.8641, 0.0856, 0.8565], ["O", 0.1672, 0.2949, 0.3485], ["O", 0.1393, 0.1897, 0.632], ["Y", 0.5315, 0.231, 0.3311], ["O", 0.5205, 0.1527, 0.6707], ["Y", 0.5181, 0.0145, 0.0542], ["O", 0.6551, 0.4446, 0.4331], ["O", 0.523, 0.6583, 0.0414], ["O", 0.8446, 0.9079, 0.8941], ["O", 0.8526, 0.5213, 0.1004], ["O", 0.4263, 0.4686, 0.9319], ["Y", 0.8001, 0.3674, 0.7604], ["Y", 0.2739, 0.2222, 0.4922], ["Y", 0.3464, 0.8489, 0.8388], ["Ge", 0.2929, 0.156, 0.1775], ["O", 0.8618, 0.2862, 0.0311], ["Ge", 0.8819, 0.3843, 0.1358], ["O", 0.8319, 0.9715, 0.2572], ["O", 0.3134, 0.0565, 0.5783], ["O", 0.51, 0.889, 0.9298], ["O", 0.3547, 0.1624, 0.3121], ["O", 0.4426, 0.31, 0.4719], ["Y", 0.7019, 0.6, 0.0034], ["Y", 0.08, 0.5368, 0.8586], ["O", 0.3367, 0.0332, 0.1137], ["Y", 0.7094, 0.1033, 0.5735], ["O", 0.4954, 0.3945, 0.2523], ["O", 0.6981, 0.1589, 0.3982]]}, "run_times": ["r²SCAN and HSE06 on the channel's crystal in our DFT code (4 atoms): 11 s on 16 vCPUs (Intel Xeon).", "melt, quench and vibrations of the glass with PET-MAD, 6 runs (106 atoms): 1,936 to 2,156 s each on 4 vCPUs (AMD EPYC).", "r²SCAN relaxation of the glass in our DFT code, 6 runs (106 atoms): 194 to 884 s each on 16 vCPUs (Intel Xeon).", "levels of the glass in our DFT code, once with HSE06 and twice with dielectric-dependent PBE0, 6 runs (106 atoms): 244 to 779 s each on 16 vCPUs (AMD EPYC, Intel Xeon).", "melt and quench of the insulator on the channel with PET-MAD, 10 runs (283 atoms): 677 to 1,886 s each on 16 vCPUs (AMD EPYC, Intel Xeon).", "r²SCAN relaxation of the stack in our DFT code, 10 runs (373 atoms): 319 to 857 s each on 16 vCPUs (AMD EPYC, Intel Xeon)."]}